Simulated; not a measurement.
{"formula": "Cs2NaAg3F12", "space_group": "R-3", "property": "band gap", "method": {"name": "HSE06, without phonons or spin–orbit coupling, but for the values that name the coupling", "program": "dft", "known_error": "In our one test on a compound with trivalent Cu, Ag or Au, the mixed-valent AgO, HSE06's gap was a few tenths of an eV narrower than the measured one, though it often overstates other metals' gaps between d levels."}, "notes": ["If this gap lies between the filled and the empty d levels of Ag, excitations within that shell can absorb light far below it.", "Coordinates of k are in the reciprocal axes of the conventional cell."], "values": {"band_gap_eV": 3.86, "gap_type": "indirect, but nearly direct", "valence_top_at": "Γ", "conduction_bottom_at": "zone-boundary point k = (0, 0.5, 1)", "least_direct_gap_eV": 3.88, "least_direct_gap_at": "Γ", "band_gap_with_spin_orbit_eV": 3.84}, "structure": {"cell": {"a": 7.852, "c": 17.706}, "sites": [["Cs", "6c", 0, 0, 0.3686], ["Na", "3a", 0, 0, 0], ["Ag", "9d", 0.5, 0, 0.5], ["F", "18f", 0.0036, 0.2271, 0.9217], ["F", "18f", 0.0648, 0.8063, 0.2276]], "relaxed_in": "r²SCAN", "starting_structure": "a guess, made by putting other elements into another crystal's structure, and relaxing or resizing it with learned potentials"}, "ground_state": {"method": "r²SCAN", "program": "dft", "energy_above_hull_meV_per_atom": 4, "band_gap_eV": 2.22, "magnetic_order": "none"}, "notes_on_the_results": {"notes": ["The gap with spin–orbit coupling is HSE06's, less the 0.02 eV that the coupling takes from the gap in r²SCAN on this structure.", "In hindsight, the test on AgO probably shows no error of HSE06's."]}, "run_times": {"this_property": ["HSE06 single point with band energies (18 atoms, 3×3×3 k-mesh, bands at 3 k-points): 43 s on 16 vCPUs (Intel Xeon).", "r²SCAN+SOC single point with band energies (18 atoms, 3×3×3 k-mesh, with a search for the band edges over many further k-points): 22 s on 16 vCPUs (Intel Xeon).", "Together these used 17 vCPU-minutes.", "Of these, the runs added for a study of the band edges with spin–orbit coupling (methods run: r²SCAN+SOC) used 5.9 vCPU-minutes.", "A calculation may also rest on runs that weren't added for it."]}}